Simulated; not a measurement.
{"formula": "Rh7Bi4S4", "space_group": "C2/m", "property": "electric field gradients and quadrupole couplings", "method": {"name": "r²SCAN", "program": "dft", "known_error": "In our tests on 74 crystals, 83 quadrupole couplings of various elements lay typically 10% from the measured ones, and within 25% four times in five, though small ones can be far off."}, "notes": ["The gradients are for atoms at rest. Vzz is the tensor's principal value of largest size. A coupling is the size of eQVzz/h, for the isotope's tabulated quadrupole moment Q (Stone, IAEA, INDC(NDS)-0833, 2021, and for Bi arXiv:2503.19488). A site's number counts its element's sites in the structure's order. The gradients are calculated with harder PAW data than usual, which can change the gradients at elements other than Bi by about a tenth.", "Spin–orbit coupling is left out, which can move the gradients at and beside Bi. In our tests it moved some heavy elements' by next to nothing, and Bi's in Bi₂Se₃ by over half."], "caution": "Some of these results are doubtful; see the notes after them.", "values": {"sites": {"Rh1": {"Vzz_1e21_V_per_m2": 4.3, "asymmetry": 0.06}, "Rh2": {"Vzz_1e21_V_per_m2": -6.38, "asymmetry": 0.25}, "Rh3": {"Vzz_1e21_V_per_m2": -5.27, "asymmetry": 0.02}, "Rh4": {"Vzz_1e21_V_per_m2": -7.53, "asymmetry": 0.68}, "Bi1": {"Vzz_1e21_V_per_m2": -37.8, "asymmetry": 0.29, "Vzz_axis": "towards a neighbouring Rh", "isotope": "209Bi", "quadrupole_coupling_size_MHz": 386, "highest_NQR_line_MHz": 63.8}, "Bi2": {"Vzz_1e21_V_per_m2": -28.4, "asymmetry": 0.98, "isotope": "209Bi", "quadrupole_coupling_size_MHz": 290, "highest_NQR_line_MHz": 44.3}, "S": {"Vzz_1e21_V_per_m2": 2.09, "asymmetry": 0.67, "isotope": "33S", "quadrupole_coupling_size_MHz": 3.51, "highest_NQR_line_MHz": 1.88}}}, "structure": {"cell": {"a": 11.505, "b": 7.973, "c": 7.903, "beta": 127.24}, "sites": [["Rh", "2a", 0, 0, 0], ["Rh", "4f", 0.25, 0.25, 0.5], ["Rh", "4h", 0, 0.1888, 0.5], ["Rh", "4i", 0.4763, 0, 0.1574], ["Bi", "4i", 0.247, 0, 0.7507], ["Bi", "4i", 0.3097, 0, 0.3061], ["S", "8j", 0.0063, 0.2125, 0.2124]], "relaxed_in": "r²SCAN", "starting_structure": "a calculated one from the Materials Cloud three-dimensional crystals database, as copied in the data set Massive Atomic Diversity"}, "ground_state": {"method": "r²SCAN", "program": "dft", "energy_above_hull_meV_per_atom": 8, "magnetic_order": "none"}, "notes_on_the_results": {"notes": ["By Löwdin's projections, Bi1's p orbital along the axis of Vzz holds 1.06 electrons, and the two across it 0.97 each on average; Bi2's p orbital along the axis of Vzz holds 1.06 electrons, and the two across it 0.98 each on average. These counts move charge from anions to cations, so they compare only between sites with like neighbours, and to about 0.03 electron. In our tests an imbalance of under 0.2 electron followed the gradient poorly.", "At Rh1, Rh2, Rh3, Rh4 and S, a coarser mesh of k-points may change the gradient by up to a quarter, or by 0.04 × 10²¹ V/m² where it is small.", "Where the asymmetry is near 1, Vzz's sign and axis say little."]}, "run_times": {"this_property": ["r²SCAN single point with electric field gradients, 2 runs (15 atoms, 800 eV cutoff): 35 s (7×7×7 k-mesh) and 52 s (648 k-points) on 16 vCPUs (AMD EPYC).", "r²SCAN single point (15 atoms, 7×7×7 k-mesh): 22 s on 16 vCPUs (AMD EPYC).", "Together these used 29 vCPU-minutes."]}}